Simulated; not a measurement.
{"formula": "K2AgSb", "space_group": "Cmcm", "property": "point defect", "of": {"defect": "interstitial H"}, "method": {"name": "HSE06 supercell at one k-point, with the atoms held where r²SCAN+rVV10 left them after a search in PBEsol, and corrected for its size", "program": "VASP 6.6.1, with our DFT code for the band gap and the permittivities, and pydefect 0.10.1 for the correction", "known_error": "Hydrogen's levels were 0.09 eV from measured ones on average in eight semiconductors."}, "notes": ["Charges from +1 to −1 were calculated, in a supercell of 48 atoms whose images lie 10.4 Å apart. There, at one mean-value k-point, away from Γ, VASP relaxed eleven defect structures with PBEsol, and then, with r²SCAN+rVV10, the best at each charge that the defect held. A relaxation stops, often at its first step in the second functional, once it is predicted to gain under 4 meV more in the first or 8 meV in the second, and that gain is counted. One that runs out of steps may have up to 50 meV left. The size correction (after Kumagai and Oba) uses a static permittivity of 7.6 to 12.8 by axis.", "Only its likeliest places were calculated, so a lower one may have been missed. Only the nearest neighbours are listed, so longer bonds may be left out.", "The remaining notes are on the crystal's structure and ground state.", "The gap in r²SCAN+rVV10 is typically 20 to 30% too narrow, by our tests."], "caution": "Some of these results are doubtful; see the notes after them.", "values": {"host_band_gap_eV": 1.7, "stable_charges": null, "transition_levels": [{"charges": "+1/-1", "above_valence_band_eV": null, "below_conduction_band_eV": null}]}, "structure": {"cell": {"a": 10.384, "b": 8.283, "c": 6.199}, "sites": [["K", "8g", 0.1719, 0.3526, 0.25], ["Ag", "4a", 0, 0, 0], ["Sb", "4c", 0, 0.7338, 0.25]], "relaxed_in": "r²SCAN+rVV10", "starting_structure": "a measured one from the Crystallography Open Database"}, "ground_state": {"method": "r²SCAN+rVV10", "program": "our DFT code", "energy_above_hull_meV_per_atom": 0, "magnetic_order": "none"}, "notes_on_the_results": {"notes": ["VASP then ran HSE06 on four of the defect's structures and on the perfect cell, with the atoms held. Those are the states that were stable in r²SCAN or might become so, and the hybrid hasn't tested any other charge. The valence-band top is the perfect cell's highest level, moved by r²SCAN's step from its k-point to the true top, and the gap of 1.7 eV is HSE06's by our DFT code. These values leave out spin–orbit coupling, which narrows the ground state's gap by 0.03 eV.", "As the Fermi level rises through the gap, the defect's charge seems to go from +1 to −1. (+1/−1) isn't settled: at a charge of 0, the study in r²SCAN, with self-interaction taken out, traps its electron, and the hybrid binds it less than that study does, and by under 0.6 eV if at all, on a structure from that study. Whatever that state's energy, the charges +1 and −1 cross 1.09 eV above the valence-band top and 0.60 eV below the conduction-band bottom, so the donor level is at least that deep. The charge of −1 may not be stable at all, since the state at a charge of 0 may lie lower.", "Counting from the valence-band top, the study from r²SCAN+rVV10's energies, in the same gap, has (+1/−1) at 0.98 eV.", "At a charge of +1, it has 1 Sb at 1.76 Å. At a charge of −1, it has 1 Ag at 1.83 Å and 3 K at 2.43 to 2.54 Å.", "These further numbers aren't settled. A state at a charge of 0 isn't counted, since a carrier is bound less than in r²SCAN with its self-interaction taken out. If it is counted, then by HSE06's own states, at +1, 0 and −1, the metastable (+1/0) lies 0.31 eV below the conduction-band bottom.", "The remaining notes are on the crystal's structure and ground state.", "The crystal's relaxation began in space group C222_1 with 8 atoms in the primitive cell, and ended within 0.03 Å of the higher symmetry of space group Cmcm."]}, "run_times": {"this_property": ["Our DFT code, r²SCAN single point, 2 runs (8 atoms): 9 s (36 k-points) and 12 s (144 k-points) on 4 vCPUs (AMD EPYC).", "Our DFT code, r²SCAN single point with band energies, 2 runs (8 atoms, 36 k-points): 9 s (bands at 32 k-points) and 15 s (bands at 67 k-points) on 4 vCPUs (AMD EPYC).", "Our DFT code, HSE06 single point with band energies (8 atoms, 64 k-points, bands at 2 k-points): 79 s on 16 vCPUs (AMD EPYC).", "Our DFT code, r²SCAN single point with band energies (8 atoms, 105 k-points, bands at 4 k-points): 13 s on 4 vCPUs (AMD EPYC).", "Our DFT code, r²SCAN DFPT Γ-point phonons, permittivity and Born charges with their ground state (8 atoms, 72 k-points, 252-point k-mesh for the density and further k-points of its own for the field's response): 79 s on 16 vCPUs (AMD EPYC).", "pydefect, finite-size charge corrections, 17 runs: 2 to 4 s each on 4 vCPUs (AMD EPYC), summing to 46 s.", "Its runs, timed or not, include those on the perfect crystal, and the semilocal search for the defect's structures."]}}